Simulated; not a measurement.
{"series": "Loss of iPrCp from M(iPrCp) as a radical, in the gas", "what_changes": "the central atom, M", "about": "These values are gathered from the members' own records, and the series may have further members that aren't given here. A pair of members is compared in the methods that have both. The methods disagree on it if two put it in opposite orders, each by more than any stated margin, and it's otherwise too close to tell if one is within that margin. Signs are counted likewise. A percentage is null where the mean size is within the margin. Agreement between methods doesn't show that they're right.", "quantities": [{"quantity": "the reaction's enthalpy at 298 K, in kJ/mol", "methods_and_checks": [{"for": ["Li(iPrCp)", "Ga(iPrCp)", "In(iPrCp)"], "about": "Single points, in Gaussian bases, on PBE0-D3(BJ) structures, with shared vibrational and spin–orbit terms. CCSD(T) is in a triple-zeta basis, with MP2's correction to quadruple zeta. A member may never have been made. The check that follows covers only the members that are marked as within it. On 36 measured main-group bond enthalpies (nearly all to H, halogens or alkyls, and none of them to Ga or In), ωB97M-V is off by a mean of 10 kJ/mol (3.1%), and passes the marks that were set beforehand."}, {"for": ["Cu(iPrCp)", "Ag(iPrCp)"], "about": "Single points, in Gaussian bases, on PBE0-D3(BJ) structures, with shared vibrational and spin–orbit terms. CCSD(T) is in a triple-zeta basis, with MP2's correction to quadruple zeta. A member may never have been made. The check that follows covers only the members that are marked as within it. On 30 measured transition metals' bond enthalpies (nearly all to F, Cl or methyl, and none of them to Zr or Hf), ωB97M-V is off by a mean of 18 kJ/mol (4.8%), and passes the marks that were set beforehand."}], "members": [{"member": "Li(iPrCp)", "ωB97M-V": 350.3, "PBE0-D3(BJ)": 332.6, "r²SCAN-D4": 326.1, "ωB97M(2)": 346.5, "CCSD(T)": 347.7}, {"member": "Cu(iPrCp)", "note": "ωB97M-V's reaction energy is 29 kJ/mol below CCSD(T)'s 257 (both electronic), so the main value is unsure. The DFT code warned of Cu in CCSD(T) (reference not lowest), so that method's value is less sure.", "ωB97M-V": 223.1, "PBE0-D3(BJ)": 198.5, "r²SCAN-D4": 207.1, "ωB97M(2)": 241.8, "CCSD(T)": 252.3}, {"member": "Ag(iPrCp)", "ωB97M-V": 140.8, "PBE0-D3(BJ)": 133.5, "r²SCAN-D4": 137.9, "ωB97M(2)": 144.2, "CCSD(T)": 148.5}, {"member": "Ga(iPrCp)", "ωB97M-V": 340.8, "PBE0-D3(BJ)": 338.0, "r²SCAN-D4": 336.2, "ωB97M(2)": 356.4, "CCSD(T)": 348.8}, {"member": "In(iPrCp)", "note": "In has a degenerate ground state, whose spin–orbit lowering (about 19 kJ/mol to first order) is treated only roughly, and may be missed in part or wholly. Every method shares that error.", "ωB97M-V": 297.4, "PBE0-D3(BJ)": 292.5, "r²SCAN-D4": 290.9, "ωB97M(2)": 313.0, "CCSD(T)": 306.2}], "agreement": {"margin": 4.0, "all methods": {"on_each_member's_sign": {"agree": 5, "disagree": 0}, "on_each_pair's_order": {"agree": 9, "disagree": 1}}, "PBE0-D3(BJ) against ωB97M-V": {"on_each_member's_sign": {"agree": 5, "disagree": 0}, "on_each_pair's_order": {"agree": 9, "disagree": 1}, "mean_difference": -11.5, "mean_absolute_difference_as_percent_of_the_mean_size": 4.2, "mean_absolute_difference_in_changes_between_members_as_percent_of_their_mean_size": 10.5}, "r²SCAN-D4 against ωB97M-V": {"on_each_member's_sign": {"agree": 5, "disagree": 0}, "on_each_pair's_order": {"agree": 9, "disagree": 1}, "mean_difference": -10.8, "mean_absolute_difference_as_percent_of_the_mean_size": 4.0, "mean_absolute_difference_in_changes_between_members_as_percent_of_their_mean_size": 10.1}, "ωB97M(2) against ωB97M-V": {"on_each_member's_sign": {"agree": 5, "disagree": 0}, "on_each_pair's_order": {"agree": 9, "disagree": 1}, "mean_difference": 9.9, "mean_absolute_difference_as_percent_of_the_mean_size": 4.2, "mean_absolute_difference_in_changes_between_members_as_percent_of_their_mean_size": 10.7}, "CCSD(T) against ωB97M-V": {"on_each_member's_sign": {"agree": 5, "disagree": 0}, "on_each_pair's_order": {"agree": 9, "disagree": 0, "too_close_to_tell": 1}, "mean_difference": 10.2, "mean_absolute_difference_as_percent_of_the_mean_size": 4.2, "mean_absolute_difference_in_changes_between_members_as_percent_of_their_mean_size": 12.1}}}]}